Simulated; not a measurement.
{"formula": "LaGaOS2", "space_group": "Pbcm", "property": "surface energy and band edges", "of": {"face": "(1 1 1)", "termination": "GaS2, with O at 0.11 Å beneath it as cut"}, "method": {"name": "r²SCAN on a slab, with HSE06 for the band edges that are marked so", "program": "dft", "known_error": "In our tests on ten faces, ionisation energies were on average 0.4 eV off in HSE06 and 0.8 in r²SCAN, and up to 1.1 and 1.7 too low (MgO), and seven faces' affinities 0.3 and 0.4 eV off on average, and up to 0.9 and 1.2; the surface energy is untested."}, "notes": ["The cut breaks 14.3 La–S (3.07 to 3.29 Å), 2.0 Ga–O (1.89 Å) and 2.0 La–O (2.52 Å) bonds per nm², for the two new faces together.", "The slab is bare and stoichiometric. A learned potential (PET-OMat) chose its cut and starting positions, from which r²SCAN relaxed it, with its middle held. A reconstruction may have been missed.", "The remaining notes are on the crystal's structure and ground state.", "A real form can lie above another if it is made at high pressure or temperature. DFT can also misrank two forms, as r²SCAN puts rutile above anatase, and hcp Co above bcc.", "The gap in r²SCAN is typically 20 to 30% too narrow, by our tests."], "caution": "Some of these results are doubtful; see the notes after them.", "structure": {"cell": {"a": 5.791, "b": 11.51, "c": 5.574}, "sites": [["La", "4d", 0.1501, 0.1075, 0.25], ["Ga", "4d", 0.4815, 0.8351, 0.25], ["O", "4c", 0.3758, 0.25, 0], ["S", "4d", 0.0999, 0.8452, 0.25], ["S", "4d", 0.3427, 0.5096, 0.25]], "relaxed_in": "r²SCAN", "starting_structure": "a calculated one from the Materials Project", "slab": {"atoms": 100, "thickness_A": 19.0, "surface_cell": {"a": 8.04, "b": 12.79, "gamma": 72.4}}}, "values": {"surface_energy_J_per_m2": 0.64, "ionisation_energy_eV": 5.93, "electron_affinity_eV": 3.6, "ionisation_energy_hse06_eV": 6.29, "electron_affinity_hse06_eV": 3.26, "gap_at_face_eV": 2.33, "tensile_surface_stress_averaged_over_directions_N_per_m": 1.2, "outer_atoms_move_out_from_slab_middle_A": {"Ga": -0.03, "S": {"least": 0.01, "greatest": 0.16}}}, "ground_state": {"method": "r²SCAN", "program": "dft", "energy_above_hull_meV_per_atom": 13, "magnetic_order": "none"}, "notes_on_the_results": {"notes": ["Relaxing moves S atoms by up to 1.2 Å, so the values are of a face that has rearranged, and may no longer end as it was cut.", "The remaining notes are on the crystal's structure and ground state.", "The crystal lies 13 meV per atom above another structure of this formula, one built by analogy with a form of LaGaOSe₂, in space group Pca2_1."]}, "run_times": {"this_property": ["The learned potential PET-OMat, first guess at the structure, which DFT may not use (20 atoms): 22 s on 4 vCPUs (Intel Xeon).", "The learned potential PET-OMat, screening and relaxations of candidate slabs, 3 runs (at most 128 atoms): from 44 s (1 face) to 8.1 min (12 faces) on 16 vCPUs, summing to 11 min.", "r²SCAN relaxation in a fixed cell, 6 runs (cell with vacuum): from 12 s (20 atoms, 9 k-points, 6 steps) to 1.8 min (100 atoms, 4 k-points, 7 steps) on 16 vCPUs (AMD EPYC), summing to 4.9 min.", "r²SCAN single point, 7 runs (cell with vacuum): from 18 s (60 atoms, 3 k-points) to 49 s (100 atoms, 6 k-points) on 16 vCPUs (AMD EPYC), summing to 3.4 min.", "r²SCAN single point, 5 runs (20 atoms): from 18 s (9 k-points, cell with vacuum) to 29 s (16 k-points, cell with vacuum) on 4 vCPUs (AMD EPYC), summing to 1.9 min.", "r²SCAN single point with band energies, 3 runs (cell with vacuum): from 54 s (40 atoms, 16 k-points, bands at 38 k-points) to 2.5 min (100 atoms, 6 k-points, bands at 17 k-points) on 16 vCPUs (AMD EPYC), summing to 5.3 min.", "r²SCAN single point with band energies, 2 runs (20 atoms, bands at 1 k-point): 13 s (18 k-points) and 17 s (24 k-points) on 4 vCPUs (AMD EPYC).", "HSE06 single point with band energies (20 atoms, 24 k-points, bands at 3 k-points): 38 s on 16 vCPUs (AMD EPYC).", "HSE06 single point, 3 runs (cell with vacuum): from 7.0 min (20 atoms, 9 k-points) to 80 min (60 atoms, 3 k-points) on 16 vCPUs (AMD EPYC), summing to 2.5 h.", "Together these used 47 vCPU-hours.", "These runs were for 3 cuts of its faces together."]}}